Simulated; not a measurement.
{"property": "XPS core-level shifts at a defect", "host": "4H-SiC", "formula": "SiC", "space_group": "P6_3mc", "defect": "Ga on a site of Si next to a vacancy of C", "symbol": "Ga_Si–v_C(-1)", "charge": -1, "series": ["Core-level shifts of Ga in 4H-SiC", "Core-level shifts of the host's atoms around a guest on a site of Si next to a vacancy of C in 4H-SiC"], "method": "Every value is calculated by DFT, and not measured, in the plane-wave PAW program VASP 6.6.1. The cell has 160 sites, on a lattice from r²SCAN in our DFT code, with one mean-value k-point, a cutoff of 410 eV, a finer grid for the density than usual and the PAW files C, Ga_d_GW and Si_GW. The start is the lowest state of this charge in an earlier search of many sites, shapes and spins, in r²SCAN and HSE06. Its relaxation is in the meta-GGA r²SCAN, as a closed shell. That state's bonds, charges and core levels are used to choose at most three atoms, within 5.5 Å of the defect. On that structure, r²SCAN, the screened hybrid HSE06 and the GGA PBEsol give each one's binding energy as the difference of two total energies (ΔSCF), without and with a whole core hole. Its electron leaves the cell, the valence electrons relax, and the atoms and the other core electrons are held. The hole has no spin, and there is no spin–orbit coupling. Such an energy holds a constant of the PAW file, so only its shift is given, from a reference in the same supercell. Our own code aligns each cell with the perfect one by its far atoms' core levels, and takes out the potential of a charged defect's images, as Kumagai and Oba's point charges (Phys. Rev. B 89, 195205) in the crystal's calculated static permittivity. Bader charges are from critic2, with the smooth valence density summed in the whole density's basins, so they can differ from all-electron ones. The warm-ups start from neutral atoms' density, which in a charged cell draws a harmless warning from VASP's mixer (BRMIX).", "definitions": "A positive shift is to a higher binding energy. It's that between two peaks of one sample, with one Fermi level, in the limit of few defects. A defect that moves the Fermi level also moves all the peaks together, which isn't counted. A charged defect's own potential is counted, with no screening by free carriers or by a nearby defect of the other sign. The initial-state part is from the Kohn–Sham core level in the ground state, and the screening part is the rest, which is negative where the electrons screen the hole better than at the reference. The final state is the one that an SCF with a closed shell reached, and there are no satellites, widths or intensities. Few atoms lie beside a dilute defect, so a shift doesn't show that its peak could be seen. A small v is a vacancy.", "lab_check": "This method missed its lab check, whose mark was a mean miss of 25%. On 36 shifts of a host's atom with one or two known bonds changed, r²SCAN's mean miss was 0.63 eV, or 56% of the measured shifts' mean size (59% in HSE06 and 52% in PBEsol). Of the 34 that were measured at 0.3 eV or more, it gave 33 the right sign and 1 almost no shift, but it gave the smaller shift of Si–H in silicon the wrong sign. All are lines of O, C, Si, Ge or As, so no metal's line was checked, and none was measured at a lone defect in a bulk crystal. They are of the same bond at a surface, at an interface or in a film, where its strain, screening and charge differ. Our shift was too large in 13 of the 14 where our defect was charged (mostly O–H), and too small in 15 of the 22 where it was neutral. On 6 shifts between two forms of a guest, mostly in heavily doped or implanted samples, r²SCAN's mean miss was 2.55 eV (89%), with every sign right. Most of that miss is from two shifts in SiO₂ between forms of opposite charge, which it made about 2.5 times too large.", "known_error": "In our tests in r²SCAN, a cell about twice as large moved 35 shifts at 16 charged defects by a mean 0.02 eV (1.5% of their mean size) and at most 0.08, and 12 shifts at 6 neutral ones by a mean 0.04 eV (6%) and at most 0.15, at a deep defect in silicon. A cutoff of 600 eV with harder PAW files for the light elements moved 20 shifts by a mean 0.01 eV (0.7%). Like atoms' core levels in the perfect cells differ by up to 0.04 eV, and mostly by under 0.01, so a shift of under 0.1 eV means little. Searching 61 defects again, with three times the random moves, found a lower state at 7 of their 183 stable charges (4%).", "notes": ["Any electrons in the empty site are counted in its neighbours' Bader charges, and can be shared out unevenly among like atoms, so only their sum is reliable.", "In our tests on a few gas molecules, the frozen core of this PAW file for Si made Si 2p shifts about 10% larger than all-electron ΔSCF's in PySCF with bonds to F or Cl, and about 20% with bonds to O."], "lines": [{"line": "Ga 2p", "atom": "Ga1", "which": "the defect's own Ga", "neighbours_in_r²SCAN": "3 C at 1.99 to 2.08 Å", "Bader_charge_in_r²SCAN_e": 1.01, "against": "the line of Ga_Si(-1) in the same crystal", "shift_eV": {"r²SCAN": 0.21, "HSE06": 0.25, "PBEsol": 0.19}, "agreement_between_methods": "The three methods agree on the sign. They span 0.06 eV, or 28% of their mean size.", "parts_in_r²SCAN_eV": {"initial_state": 0.45, "screening": -0.24}, "alignment_and_images_included_in_r²SCAN_eV": -0.03, "reference_sites_in_r²SCAN": [{"neighbours": "4 C at 2.00 to 2.01 Å", "Bader_charge_e": 1.25}]}, {"line": "C 1s", "atom": "C7", "which": "the C whose bonds the defect changes most, or one of several such, which is on or near a site of its own, 2.1 Å from the nearest part of the defect", "neighbours_in_r²SCAN": "3 Si at 1.85 to 1.89 Å and 1 Ga at 2.08 Å", "Bader_charge_in_r²SCAN_e": -2.51, "against": "the line of C on the same kind of site in the perfect crystal", "shift_eV": {"r²SCAN": -0.67, "HSE06": -0.66, "PBEsol": -0.62}, "shift_from_the_mean_line_of_all_its_sites_eV": {"r²SCAN": -0.65, "HSE06": -0.64, "PBEsol": -0.59}, "agreement_between_methods": "The three methods agree on the sign. They span 0.05 eV, or 8% of their mean size.", "parts_in_r²SCAN_eV": {"initial_state": -0.45, "screening": -0.22}, "alignment_and_images_included_in_r²SCAN_eV": -0.37, "reference_sites_in_r²SCAN": [{"share": 0.5, "neighbours": "4 Si at 1.88 to 1.90 Å", "Bader_charge_e": -2.77, "shift_from_the_mean_eV": -0.03}, {"is_this_atom's": true, "share": 0.5, "neighbours": "4 Si at 1.89 Å", "Bader_charge_e": -2.77, "shift_from_the_mean_eV": 0.03}]}, {"line": "Si 2p", "atom": "Si4", "which": "the Si whose bonds the defect changes most, or one of several such, which is on or near a site of its own, 1.9 Å from the nearest part of the defect", "neighbours_in_r²SCAN": "3 C at 1.88 to 1.97 Å", "Bader_charge_in_r²SCAN_e": 1.8, "against": "the line of Si on the same kind of site in the perfect crystal", "shift_eV": {"r²SCAN": -1.28, "HSE06": -1.28, "PBEsol": -1.12}, "shift_from_the_mean_line_of_all_its_sites_eV": {"r²SCAN": -1.26, "HSE06": -1.26, "PBEsol": -1.1}, "agreement_between_methods": "The three methods agree on the sign. They span 0.16 eV, or 13% of their mean size.", "parts_in_r²SCAN_eV": {"initial_state": -0.66, "screening": -0.62}, "alignment_and_images_included_in_r²SCAN_eV": -0.37, "reference_sites_in_r²SCAN": [{"share": 0.5, "neighbours": "4 C at 1.88 to 1.89 Å", "Bader_charge_e": 2.77, "shift_from_the_mean_eV": -0.02}, {"is_this_atom's": true, "share": 0.5, "neighbours": "4 C at 1.89 to 1.90 Å", "Bader_charge_e": 2.76, "shift_from_the_mean_eV": 0.02}]}], "structure_in_r²SCAN": {"shape": "One Ga lies on a 4-fold site of Si, with 3 C at 1.99 to 2.08 Å. A 4-fold site of C is empty, 1.79 Å from the Ga. The empty site of C is of kind 2 of 2, which has 4 Si at 1.89 Å in the perfect crystal. The site of Si that holds Ga is of kind 2 of 2, which has 4 C at 1.89 to 1.90 Å in the perfect crystal.", "largest_force_eV_per_Å": 0.03, "triplet_above_the_closed_shell_at_this_structure_and_k_point_eV": 0.97, "nearest_and_most_shifted_atoms": {"columns": "atom, x, y and z (Å from the defect's middle), Bader charge (e), and initial-state shift (eV; C 1s, Ga 2p and Si 2p) from its own site in the perfect crystal, or for one of the defect's own atoms from its reference", "rows": ["Ga1 0.742 -0.363 0.339 +1.01 +0.45", "Si2 -2.226 -0.516 0.045 +1.94 -0.10", "Si3 -0.932 0.222 -2.160 +1.95 -0.27", "Si4 -0.623 2.090 0.384 +1.80 -0.66", "C5 0.801 -0.508 2.324 -2.54 -0.76", "C6 2.423 0.440 -0.364 -2.53 -0.74", "C7 0.753 -2.316 -0.374 -2.51 -0.45", "C8 0.708 1.196 -2.759 -2.67 +0.06", "C9 -2.231 -0.496 2.078 -2.67 +0.00", "Si10 -0.732 0.379 2.829 +2.78 -0.53", "C11 -2.231 2.974 -0.329 -2.71 -0.01", "Si12 2.372 2.165 0.291 +2.78 -0.53", "Si13 2.336 0.372 2.836 +2.78 -0.47", "Si14 2.317 0.362 -2.206 +2.78 -0.46", "C15 -3.836 0.375 -0.368 -2.77 -0.30", "C16 -2.287 -2.355 -0.368 -2.78 -0.44", "C17 -0.758 -1.485 -2.902 -2.79 -0.48", "Si18 -0.738 -3.198 0.278 +2.78 -0.50"]}, "references": {"Ga_Si(-1)": "One Ga lies on a 4-fold site of Si, with 4 C at 2.00 to 2.01 Å. The site of Si that holds Ga is of kind 2 of 2, which has 4 C at 1.89 to 1.90 Å in the perfect crystal."}, "primitive_cell_Å": ["3.0779 0.0000 0.0000", "-1.5390 2.6655 0.0000", "0.0000 0.0000 10.0772"], "supercell_matrix": [[0, 4, 0], [2, -1, -1], [-5, -2, 0]], "nearest_image_Å": 12.3}, "run_times": ["r²SCAN relaxation in VASP, with core levels and a triplet's single point, 2 runs (159 to 160 atoms): 367 to 656 s each on 16 vCPUs (AMD EPYC).", "r²SCAN relaxation of the perfect cell in VASP, with core levels (160 atoms): 178 s on 16 vCPUs (AMD EPYC).", "r²SCAN single point in VASP, and its Bader charges in critic2, 3 runs (159 to 160 atoms): 277 to 429 s each on 16 vCPUs (AMD EPYC).", "r²SCAN single points without a core hole and with each, in VASP, from a semilocal warm-up, 4 runs (159 to 160 atoms): 264 to 649 s each on 16 vCPUs (AMD EPYC, Intel Xeon).", "HSE06 single point without a core hole, in VASP, from a semilocal warm-up, 3 runs (159 to 160 atoms): 517 to 788 s each on 16 vCPUs (AMD EPYC, Intel Xeon).", "HSE06 single point with a core hole, in VASP, from a semilocal warm-up, 8 runs (159 to 160 atoms): 405 to 798 s each on 16 vCPUs (AMD EPYC, Intel Xeon).", "PBEsol single points without a core hole and with each, in VASP, from a semilocal warm-up, 4 runs (159 to 160 atoms): 139 to 266 s each on 16 vCPUs (AMD EPYC).", "PBEsol single point without a core hole, in VASP, from a semilocal warm-up (160 atoms): 79 s on 16 vCPUs (AMD EPYC)."]}